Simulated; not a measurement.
{"formula": "W(PO4)F", "space_group": "C2/c", "property": "effective masses", "method": {"name": "r²SCAN+U without spin–orbit coupling or phonons, as the bare bands' conductivity masses, averaged over each edge's carriers at 300 K", "program": "The DFT code and BoltzTraP2 26.3.1"}, "notes": ["A carrier's mass is the harmonic mean over directions.", "The distance to the next band is the least at one k-point, among the states within 0.1 eV of the edge.", "Spin–orbit coupling on its heavy atoms can change the masses markedly.", "The moments are held in their order, which a real crystal may have lost at 300 K. Another order, even of nearly the same energy, can halve or double a heavy mass.", "These masses can depend strongly on the U, and with the same U two codes differed by a quarter in one of our tests. Real carriers in such a crystal may hop as small polarons, which are left out.", "The remaining notes are on the crystal's structure and ground state.", "The gap in r²SCAN+U may be too narrow, but a U on Mo or W can also open a gap in a crystal that is really a metal.", "The magnetic orders were compared without spin–orbit coupling, which is strong on W, and can change which is lowest.", "r²SCAN+U can choose the wrong magnetic order, or give one to a crystal that really has none."], "caution": "Some of these results are doubtful; see the notes after them.", "values": {"electron_mass_mₑ": 3.8, "electron_masses_by_direction_mₑ": {"along b": 2.3, "along a": 3.6, "normal to the ab plane": 14}, "electron_density_of_states_mass_mₑ": 4.4, "effective_density_of_conduction_states_at_300_K_per_cm3": 2.3e+20, "distance_to_the_next_conduction_band_of_its_spin_eV": 0.0, "hole_mass_mₑ": 11, "hole_masses_by_direction_mₑ": {"at 7° from the normal to the ab plane": 7.9, "along b": 8.4, "at 7° from a": 26}, "hole_density_of_states_mass_mₑ": 7.9, "effective_density_of_valence_states_at_300_K_per_cm3": 5.6e+20, "distance_to_the_next_valence_band_of_its_spin_eV": 0.0}, "structure": {"cell": {"a": 7.1, "b": 7.883, "c": 7.542, "beta": 116.7}, "sites": [["W", "4c", 0.25, 0.25, 0], ["P", "4e", 0, 0.0899, 0.25], ["O", "8f", 0.048, 0.203, 0.1107], ["O", "8f", 0.193, 0.0203, 0.875], ["F", "4e", 0, 0.6566, 0.25]], "relaxed_in": "r²SCAN+U (U = 3 eV on W)", "starting_structure": "a calculated one from the Alexandria database"}, "ground_state": {"method": "r²SCAN+U", "program": "dft", "energy_above_hull_meV_per_atom": 0, "magnetic_order": "antiferromagnetic"}, "notes_on_the_results": {"notes": ["The magnetic cell is twice as large as the crystal's primitive cell. That folds the bands, so the next band can be the same one, brought from another wavevector.", "The remaining notes are on the crystal's structure and ground state.", "The crystal's relaxation began in space group P-1 with 14 atoms in the primitive cell, and ended within 0.03 Å of the higher symmetry of space group C2/c.", "In rougher runs, whose k-points may differ, another magnetic order has nearly the lowest one's energy, and a gap in r²SCAN+U that is about 0.3 eV narrower."], "on_the_method": {"known_error": "We have no test on magnets or on bands as narrow as its electrons' and holes', whose masses depend strongly on the functional and the U, and whose real carriers often hop as small polarons."}}, "run_times": {"this_property": ["r²SCAN+U single point with band energies, 5 runs (28 atoms, 120 k-points, spin-polarised): from 44 s (bands at 91 k-points) to 2.1 min (bands at 320 k-points) on 16 vCPUs (AMD EPYC), summing to 7.6 min.", "BoltzTraP2, band interpolation and Boltzmann transport (28 atoms, 12 bands, 632 irreducible k-points): 10 s on 4 vCPUs (AMD EPYC).", "Together these used 2.0 vCPU-hours."]}}